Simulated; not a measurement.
{"formula": "Y3Ga5O12", "space_group": "Ia-3d", "property": "the electronic and static permittivities, Born charges and optical vibrations at Γ", "method": {"name": "the dielectric response, starting from the crystal as relaxed in r²SCAN0", "program": "our DFT code", "run_in": "r²SCAN0", "as_run": ["Our DFT code calculated the response to a field and the vibrations at Γ by perturbation theory in r²SCAN0, for the relaxed crystal. The force constants come from a coarser k-mesh than usual, and are corrected by the change that r²SCAN shows between the two."], "by_quantity": ["birefringence: r²SCAN0, of the electrons alone, at long wavelengths; in size", "refractive index: r²SCAN0, of the electrons alone, at long wavelengths"], "in_general": "Perturbation theory gives the electronic permittivity and, except in most magnets, the Born charges. Where it can't take the ground state's functional, another stands in. Harmonic vibrations give the ions' part. Against measurements, r²SCAN's electronic permittivity was typically 5% off (HSE06's 2%), at worst 31% high or 66% low, and the top frequency 3%. Across 120 crystals, r²SCAN's static permittivity was typically 4% off below 20, and 21% above. Our DFT code gives the electrons' response and force constants. A repeat uses VASP. Our own scripts take slopes where runs give only forces or Berry phases, impose symmetry and sum rules, find the modes, and apply Gonze and Lee's formulas."}, "notes": ["Our DFT code calculated the response to a field and the vibrations at Γ by perturbation theory in r²SCAN0, for the relaxed crystal. The force constants come from a coarser k-mesh than usual, and are corrected by the change that r²SCAN shows between the two."], "structure": {"cell": {"a": 12.208}, "sites": [["Y", "24c", 0.125, 0, 0.25], ["Ga", "16a", 0, 0, 0], ["Ga", "24d", 0.375, 0, 0.25], ["O", "96h", 0.0279, 0.055, 0.6498]], "relaxed_in": "r²SCAN0", "starting_structure": "a measured one from the Crystallography Open Database"}, "values": {"electronic_permittivity": 3.5, "static_permittivity": 11.6, "refractive_index": 1.87, "birefringence": 0, "lowest_optical_vibration_at_Γ_in_cm⁻¹": 110, "highest_vibration_at_Γ_without_the_longitudinal_shift_in_cm⁻¹": 784, "highest_vibration_at_Γ_with_the_longitudinal_shift_in_cm⁻¹": 784}, "notes_on_the_results": {"notes": ["Electronic permittivity ε∞, with the ions held: 3.50. Well below the gap and above the vibrations, the mean gives a refractive index of 1.870.", "Born charges in e, as means over directions: Y +3.72, Ga1 +3.33, Ga2 +2.78 (principal values +2.61, +2.61 and +3.11), O −2.18 (principal values −2.49, −2.06 and −1.99).", "Static permittivity, with the ions free and the cell held: 11.6. Of the 8.13 that the ions add to the mean, 2.99 comes from the vibration at 336 cm⁻¹ (kinetic energy 57% O, 25% Ga and 19% Y) and 1.16 from that at 380 cm⁻¹ (69% O and 28% Ga). The lowest vibration that adds 0.1 or more is at 116 cm⁻¹ (75% Ga and 19% O), and adds 0.18. The polar vibrations' mean frequency, weighted by what each adds and taken over inverse squares, is 275 cm⁻¹.", "Optical vibrations at Γ, without the longitudinal shift, run from 110 to 784 cm⁻¹, and number 237. The lowest one's kinetic energy is 64% Y, 23% Ga and 12% O, and the highest one's 89% O. With the field that a long polar wave brings, the polar vibrations reach 749 cm⁻¹ at most, so the highest frequency is still the 784 of one that isn't polar."]}, "run_times": {"this_calculation": ["Our DFT code, r²SCAN0 DFPT Γ-point phonons with their ground state (80 atoms, 2×2×2 k-mesh): 6.9 h on 32 vCPUs (Intel Xeon).", "Our DFT code, r²SCAN DFPT Γ-point phonons with their ground state, 2 runs (80 atoms): 19 min (2×2×2 k-mesh) and 84 min (3×3×3 k-mesh) on 16 vCPUs.", "Our DFT code, r²SCAN0 single point (80 atoms, 2×2×2 k-mesh): 5.4 min on 16 vCPUs (AMD EPYC).", "Our DFT code, r²SCAN0 DFPT permittivity and Born charges with their ground state (80 atoms, 2×2×2 k-mesh): 18 min on 32 vCPUs (Intel Xeon).", "Together these used 258 vCPU-hours."]}}